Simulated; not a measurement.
{"formula": "CaNi4O8", "space_group": "R-3m", "property": "a calculation that gave no result", "of": {"calculation": "a core-hole calculation", "settings": {"element": "O", "functional": "hse06"}}, "method": {"name": "a core-hole calculation in HSE06, for the crystal as relaxed in r²SCAN+U (U = 2.4 eV on Ni)", "program": "dft"}, "notes": ["The remaining notes are on the crystal's structure and ground state.", "In our tests on oxides of divalent Mn or Ni, the gap in r²SCAN with a U was mostly too narrow, by up to 1.8 eV.", "r²SCAN+U can choose the wrong magnetic order, or give one to a crystal that really has none."], "structure": {"cell": {"a": 5.662, "c": 16.746}, "sites": [["Ca", "3a", 0, 0, 0], ["Ni", "3b", 0, 0, 0.5], ["Ni", "9d", 0.5, 0, 0.5], ["O", "6c", 0, 0, 0.2233], ["O", "18h", 0.1557, 0.8443, 0.1073]], "relaxed_in": "r²SCAN+U (U = 2.4 eV on Ni)", "starting_structure": "a calculated one from the Materials Project"}, "ground_state": {"method": "r²SCAN+U", "program": "dft", "energy_above_hull_meV_per_atom": 24, "magnetic_order": "antiferromagnetic"}, "notes_on_the_results": {"notes": ["The DFT code gave no binding energy, since with the hole the supercell's moments or occupations changed by more than it allows for a hole."]}, "run_times": {"this_calculation": ["HSE06 single point (26 atoms, 36 k-points, spin-polarised): 92 s on 16 vCPUs (AMD EPYC).", "PBEsol+U DFPT permittivity and Born charges with their ground state (26 atoms, 98 k-points, 128-point k-mesh for the field's response in a reduced basis, spin-polarised): 8.4 min on 32 vCPUs (AMD EPYC).", "pydefect, image-charge correction: 2 s on 4 vCPUs (AMD EPYC).", "HSE06 ΔSCF core-level binding energy from a ground state and a core-hole run, with its final state rejected (78 atoms, 12 k-points, spin-polarised): 2.8 h on 32 vCPUs (AMD EPYC).", "Together these used 95 vCPU-hours."]}}